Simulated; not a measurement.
{"formula": "Ni12ZnGe3", "space_group": "P4/mmm", "property": "plasma frequency and Fermi velocity", "method": {"name": "r²SCAN", "program": "The DFT code and BoltzTraP2 26.3.1", "known_error": "In our tests on 28 metals, its plasma frequencies missed the measured ones by 13% in the median and were mostly too high, most of all in the magnets Fe and FeSn, at 1.7 and 2.6 times the measured."}, "notes": ["BoltzTraP2 interpolated the bands from 308 irreducible k-points. The sums over the Fermi surface are at 300 K, without spin–orbit coupling. The plasma frequency is Drude's, unscreened. All electrons are taken to have one mean free path λ, which isn't calculated. Correlations that make electrons heavier are left out.", "These are the figures of the magnetic order that is given, and can change much with that order.", "The remaining notes are on the crystal's structure and ground state.", "r²SCAN can give a metal moments that are too large, or that the real one lacks, and can choose the wrong order."], "caution": "The crystal's structure or ground state is in some doubt; see the notes after the results.", "structure": {"cell": {"a": 3.533, "c": 14.145}, "sites": [["Ni", "1a", 0, 0, 0], ["Ni", "1b", 0, 0, 0.5], ["Ni", "2g", 0, 0, 0.2516], ["Ni", "4i", 0, 0.5, 0.1256], ["Ni", "4i", 0, 0.5, 0.375], ["Zn", "1c", 0.5, 0.5, 0], ["Ge", "1d", 0.5, 0.5, 0.5], ["Ge", "2h", 0.5, 0.5, 0.2478]], "relaxed_in": "r²SCAN", "starting_structure": "a calculated one, made by putting other elements into a structure from the Materials Project or the Crystallography Open Database and relaxing it with the learned potential PET-OMat"}, "values": {"plasma_frequency_eV": 2.3, "rms_fermi_velocity_1e5_m_per_s": 1.97, "resistivity_times_mean_free_path_1e-16_ohm_m2": 22.1, "lowest_plasma_frequency_eV": 1.86, "highest_plasma_frequency_eV": 2.49, "resistivity_times_mean_free_path_along_best_axis_1e-16_ohm_m2": 19.2, "resistivity_times_mean_free_path_along_worst_axis_1e-16_ohm_m2": 31.5, "spin_polarisation_of_current_percent": 19}, "ground_state": {"method": "r²SCAN", "program": "dft", "energy_above_hull_meV_per_atom": 6, "magnetic_order": "ferromagnetic", "kind_of_order_is_decided_in_this_method": false}, "notes_on_the_results": {"notes": ["The plasma frequency is 2.49 eV in the ab plane and 1.86 along c, with a root mean square of 2.30.", "The resistivity times λ is 19.2 × 10⁻¹⁶ Ω m² in the ab plane and 31.5 along c, with a harmonic mean of 22.1.", "The mean plasma frequency is 1.78 eV for the majority spin and 1.46 eV for the minority spin, which add in squares. In these sums the two spins have 0.10 and 0.48 states per eV and atom, with root-mean-square velocities of 3.72 and 1.37 × 10⁵ m/s. With one relaxation time, the current's spin polarisation is 19%, in favour of the majority spin.", "The remaining notes are on the crystal's structure and ground state.", "The magnetic order is undecided, since the lowest states are too close to rank with confidence."]}, "run_times": {"this_property": ["r²SCAN single point with band energies, 5 runs (16 atoms, 1,352 k-points, spin-polarised): from 51 s (bands at 308 k-points) to 2.2 min (bands at 320 k-points) on 16 vCPUs, summing to 8.0 min.", "BoltzTraP2, band interpolation and Boltzmann transport, 3 runs (16 atoms): from 6 s (31 bands, 57 irreducible k-points) to 7 s (31 bands, 308 irreducible k-points) on 4 vCPUs (Intel Xeon), summing to 19 s.", "Together these used 2.2 vCPU-hours."]}}